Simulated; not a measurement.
{"formula": "CuAl0.107B0.893Se2", "space_group": "I-42d", "property": "random alloy", "of": {"alloy": "CuAl1-xBxSe2", "x": 0.893}, "method": {"name": "r²SCAN on a special quasirandom cell of 112 atoms, at 0 K and without the entropy of mixing; the gap is HSE06's without spin–orbit coupling, self-consistent on one k-point, plus what a dense mesh adds in the end members, and with degenerate band edges averaged", "program": "The DFT code, and icet 4.0 for the arrangement", "known_error": "In our tests on 14 alloys of tetrahedral semiconductors, the gap (with spin–orbit coupling, where that was calculated) was on average 0.2 eV narrower than the measured one (mostly at low temperature)."}, "notes": ["A point with no name holds a band edge of an end member, and in the alloy may lie on a valley's slope.", "The gap with spin–orbit coupling is HSE06's, less the 0.02 eV that the coupling takes from the end members' gaps in r²SCAN, in proportion.", "In our tests two codes' mixing energies differed by up to 1.3 meV per atom, which here would be 0.05 eV in the interaction parameter.", "The cell holds only 3 Al atoms, so it is a rough stand-in for a random alloy, above all for the bowing.", "The distances are means over each shared site's 4 nearest atoms.", "Our list of phases has no other structure of this formula, so none was compared.", "Coordinates of k are in the reciprocal axes of the conventional cell."], "values": {"band_gap_eV": 2.45, "band_gap_with_spin_orbit_eV": 2.43, "gap_type": "direct", "valence_top_at": "Γ", "conduction_bottom_at": "Γ", "gaps_to_the_conduction_edge_at_other_points_eV": {"near k = (0.23, 0, 1)": 2.64}, "bowing_at_this_x_eV": -0.05, "end_members_gaps_in_this_structure_eV": {"CuAlSe2": 2.28, "CuBSe2": 2.39}, "mixing_energy_meV_per_atom": 12.6, "interaction_parameter_eV_per_shared_site": 0.528, "formation_energy_eV_per_atom": -0.234, "density_g_per_cm3": 5.59, "volume_Å3_per_atom": 17.38, "volume_above_vegards_law_percent": 0.0, "mean_nearest_neighbour_distances_Å": {"Al–Se": 2.35, "B–Se": 2.1}}, "structure": {"cell": {"a": 5.319, "c": 9.828}, "sites": [["Cu", "4a", 0, 0, 0], [{"Al": 0.107, "B": 0.893}, "4b", 0, 0, 0.5], ["Se", "8d", 0.2914, 0.25, 0.125]], "relaxed_in": "r²SCAN", "starting_structure": "one between the relaxed CuAlSe2 and CuBSe2, both begun in the structure of CuAlSe2, which is a measured one from the Crystallography Open Database"}, "ground_state": {"method": "r²SCAN", "program": "dft", "energy_above_hull_meV_per_atom": 50}, "notes_on_the_results": {"notes": ["Two conduction states at Γ cross in this series. One is zinc blende's s-like state, which is the lower of the two in CuAlSe2. The cations' order folds the other to Γ from zinc blende's zone boundary, and it's the lower in CuBSe2, whose least gap needn't be at Γ. This cell's edge is the folded one, by an unfolding of its semilocal levels onto zinc blende, with the shift that HSE06 gives them in the end members. So its gap at Γ is direct only by folding, and probably absorbs light weakly. The bowing is taken between the end members' HSE06 gaps to that same state, which are 2.85 eV in CuAlSe2 and 2.39 in CuBSe2.", "Among measured and predicted phases the hull is of Cu3BSe4 (I-42m), BSe (C2/m) and CuAlSe2 (I-42d), and lies 37 meV per atom below the end members in this structure, from which the mixing energy is taken.", "The structure is the supercell's average, in CuAlSe2's symmetry, and the atoms lie up to 0.30 Å from its sites. A learned potential took the relaxation's first steps, and DFT finished it.", "The formation energy is relative to fcc Cu, fcc Al, α-rhombohedral B and trigonal Se."]}, "run_times": {"this_property": ["r²SCAN single point, 7 runs (8 atoms): from 6 s (245 k-points) to 24 s (288 k-points) on 4 vCPUs, summing to 97 s.", "r²SCAN relaxation, 3 runs (8 atoms, 75 k-points): from 11 s to 16 s (both of those: 4 steps) on 4 vCPUs, summing to 40 s.", "r²SCAN relaxation (112 atoms, 2×2×2 k-mesh, 4 steps): 3.2 min on 16 vCPUs (AMD EPYC).", "r²SCAN single point with band energies, 6 runs (8 atoms): from 6 s (14 k-points, bands at 4 k-points) to 32 s (75 k-points, bands at 61 k-points) on 4 vCPUs, summing to 68 s.", "r²SCAN single point with band energies (112 atoms, 1 k-point, bands at 3 k-points): 58 s on 16 vCPUs (AMD EPYC).", "The learned potential PET-MAD, first guess at the structure, which DFT may not use (8 atoms): 10 s on 4 vCPUs (Intel Xeon).", "The learned potential PET-MAD, relaxations of the shaken end members, with the choice of their supercell (112 atoms): 36 s on 4 vCPUs (Intel Xeon).", "HSE06 single point with band energies, 4 runs (8 atoms, bands at 4 k-points): from 23 s (14 k-points) to 43 s (5×5×5 k-mesh) on 16 vCPUs (AMD EPYC), summing to 2.1 min.", "icet and the learned potential PET-MAD, search for a special quasirandom structure, and its relaxation to start DFT from (112 atoms): 41 s on 4 vCPUs (Intel Xeon).", "r²SCAN+SOC single point with band energies, 2 runs (8 atoms, 14 k-points, bands at 4 k-points): 17 to 23 s each on 4 vCPUs (AMD EPYC).", "HSE06 single point with unfolded bands (112 atoms, 1 k-point, bands at 2 k-points): 27 min on 32 vCPUs (AMD EPYC).", "HSE06 single point with unfolded bands, 2 runs (8 atoms, 14 k-points, bands at 2 k-points): 19 s to 2.4 min each on 16 vCPUs (Intel Xeon).", "r²SCAN single point with unfolded bands, 3 runs (bands at 2 k-points): from 5 s (8 atoms, 14 k-points) to 8.7 min (112 atoms, 1 k-point) on 16 vCPUs (Intel Xeon), summing to 8.9 min.", "Together these used 20 vCPU-hours.", "Its runs, timed or not, include those on its pure end members."]}}